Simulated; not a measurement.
{"formula": "Pd2Cu", "space_group": "P6_3/mmc", "property": "plasma frequency and Fermi velocity", "method": {"name": "r²SCAN", "program": "The DFT code and BoltzTraP2 26.3.1", "known_error": "In our tests on 28 metals, its plasma frequencies missed the measured ones by 13% in the median and were mostly too high, most of all in the magnets Fe and FeSn, at 1.7 and 2.6 times the measured."}, "notes": ["BoltzTraP2 interpolated the bands from 3344 irreducible k-points. The sums over the Fermi surface are at 300 K, without spin–orbit coupling. The plasma frequency is Drude's, unscreened. All electrons are taken to have one mean free path λ, which isn't calculated. Correlations that make electrons heavier are left out."], "caution": "The crystal's structure or ground state is in some doubt; see the notes after the results.", "structure": {"cell": {"a": 4.317, "c": 5.203}, "sites": [["Pd", "2a", 0, 0, 0], ["Pd", "2c", "1/3", "2/3", 0.25], ["Cu", "2d", "1/3", "2/3", 0.75]], "relaxed_in": "r²SCAN", "starting_structure": "a calculated one from the Open Quantum Materials Database"}, "values": {"plasma_frequency_eV": 4.27, "rms_fermi_velocity_1e5_m_per_s": 2.86, "resistivity_times_mean_free_path_1e-16_ohm_m2": 10.3, "lowest_plasma_frequency_eV": 3.45, "highest_plasma_frequency_eV": 5.56, "resistivity_times_mean_free_path_along_best_axis_1e-16_ohm_m2": 5.9, "resistivity_times_mean_free_path_along_worst_axis_1e-16_ohm_m2": 16.3}, "ground_state": {"method": "r²SCAN", "program": "dft", "energy_above_hull_meV_per_atom": 67, "magnetic_order": "none"}, "notes_on_the_results": {"notes": ["The plasma frequency is 3.45 eV in the ab plane and 5.56 along c, with a root mean square of 4.27. On their own k-mesh, these sums have 1.19 states per eV and atom at the Fermi level.", "The resistivity times λ is 16.3 × 10⁻¹⁶ Ω m² in the ab plane and 5.90 along c, with a harmonic mean of 10.3.", "The remaining notes are on the crystal's structure and ground state.", "Another structure of this formula, one from Alexandria in space group I4/mmm, lies 66 meV per atom below the crystal."]}, "run_times": {"this_property": ["r²SCAN single point with band energies, 6 runs (6 atoms, 648 k-points): from 16 s (bands at 189 k-points) to 34 s (bands at 320 k-points) on 4 vCPUs (Intel Xeon), summing to 2.5 min.", "r²SCAN single point with band energies, 5 runs (6 atoms, 648 k-points): from 10 s (bands at 480 k-points) to 17 s (bands at 1,114 k-points) on 16 vCPUs (Intel Xeon), summing to 65 s.", "BoltzTraP2, band interpolation and Boltzmann transport, 4 runs (6 atoms, 7 bands): from 7 s (80 irreducible k-points) to 19 s (1,183 irreducible k-points) on 4 vCPUs (AMD EPYC), summing to 49 s.", "BoltzTraP2, band interpolation and Boltzmann transport (6 atoms, 7 bands, 3,344 irreducible k-points): 70 s on 32 vCPUs (AMD EPYC).", "Together these used 68 vCPU-minutes."]}}